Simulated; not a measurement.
{"formula": "SrTiTeO6", "space_group": "P312", "property": "relaxed structure and formation energy", "method": {"name": "r²SCAN", "program": "dft", "known_error": "On oxides and halides in our tests, it missed measured formation enthalpies by 0.07 eV per atom and volumes by 1% on average. Its competing phases and elements may have used any of our builds. Put on one zero, their energies agreed within 0.13 meV per atom in nine of ten, but about one magnetic run in fifty ended in another state."}, "notes": ["A learned potential took the relaxation's first steps, and DFT finished it. No distortion of lower symmetry was looked for, except any that an order of spins or orbitals brings, so the crystal may be unstable against one.", "The values with spin–orbit coupling rest on a further run, with no atom moved. All the others leave it out.", "The hull is built from a list of measured and predicted phases of these elements, in the same method. Most of those were relaxed by a learned potential and then loosely by DFT, which in a few left the potential's cell as it was.", "In our tests the cohesive energies of 22 transition metals missed by 0.4 eV per atom on average, and a compound carries its elements' errors in proportion.", "In a wide-gap oxide of Ti, V, Nb, Ta, Mo or W, the gap in r²SCAN is typically 0 to 15% below the measured edge of absorption, by our tests."], "values": {"formation_energy_eV_per_atom": -2.456, "energy_above_hull_meV_per_atom": 0, "cohesive_energy_eV_per_atom": 5.32, "band_gap_eV": 3.09, "gap_is_direct": false, "least_direct_gap_eV": 3.27, "density_g_per_cm3": 4.76, "volume_Å3_per_atom": 13.92, "magnetic_order": "none", "formation_energy_with_spin_orbit_eV_per_atom": -2.448, "band_gap_with_spin_orbit_eV": 3.09, "least_direct_gap_with_spin_orbit_eV": 3.27, "dimensions_of_bonding": 3, "is_polar": false, "nearest_neighbours_Å": {"Te–O": 1.93, "Ti–O": 1.97, "Sr–O": 2.55}, "neighbours": {"Sr": "6 O at 2.55 Å [SrO₆ octahedron, angles 85 to 96°]", "Ti": "6 O at 1.97 Å [TiO₆ octahedron, angles 78 to 98°]", "Te": "6 O at 1.93 Å [TeO₆ octahedron, angles 80 to 98°]", "O": "1 Te at 1.93 Å, 1 Ti at 1.97 Å (Te–O–Ti 101°) and 1 Sr at 2.55 Å"}, "lowest_mixture_of_other_formulas": [{"formula": "SrTeO4", "space_group": "Pbcn", "share_of_atoms": 0.667, "formation_energy_eV_per_atom": -1.962, "structure_is_from": "the Materials Project"}, {"formula": "TiO2", "space_group": "I4_1/amd", "share_of_atoms": 0.333, "formation_energy_eV_per_atom": -3.326, "structure_is_from": "the Materials Project"}], "energy_above_that_mixture_meV_per_atom": -39}, "structure": {"cell": {"a": 5.198, "c": 5.355}, "sites": [["Sr", "1a", 0, 0, 0], ["Ti", "1d", "1/3", "2/3", 0.5], ["Te", "1f", "2/3", "1/3", 0.5], ["O", "6l", 0.3852, 0.006, 0.7019]], "relaxed_in": "r²SCAN", "before_relaxation": {"source": "a calculated one, made by putting other elements into a structure from the Materials Project or the Crystallography Open Database and relaxing it with the learned potential PET-OMat", "space_group": "P312", "cell": {"a": 5.247, "c": 5.466}, "sites": [["Sr", "1a", 0, 0, 0], ["Ti", "1d", "1/3", "2/3", 0.5], ["Te", "1f", "2/3", "1/3", 0.5], ["O", "6l", 0.3841, 0.0047, 0.7008]]}}, "notes_on_the_results": {"notes": ["Through its 6 O, Sr shares corners with 6 Ti and 6 Te. Through its 6 O, Ti shares edges with 3 Te, and corners with 6 Sr. Through its 6 O, Te shares edges with 3 Ti, and corners with 6 Sr.", "The formation energy is relative to fcc Sr (ferromagnetic in r²SCAN, unlike the real metal; the moments lower that metal by about 8 meV per Sr atom), ω-Ti (lower in r²SCAN than its usual form), trigonal Te and O₂ molecules.", "The TiO₂ in the mixture lies 14 meV per atom below its usual form, which is in space group P4_2/mnm (COD 9001681).", "Another structure of this formula, one from Alexandria in space group P-31c, is level with the crystal, and has nearly the same volume.", "No moments survive from a start with parallel spins.", "The band gap is indirect, from M to Γ. The least direct gap lies at Γ."]}, "run_times": {"relaxation_and_ground_state": ["r²SCAN single point, 3 runs (9 atoms): from 7 s (81 k-points, spin-polarised) to 11 s (7×7×7 k-mesh) on 4 vCPUs (AMD EPYC), summing to 25 s.", "r²SCAN relaxation (9 atoms, 81 k-points, 5 steps): 9 s on 4 vCPUs (AMD EPYC).", "r²SCAN single point with band energies, 2 runs (9 atoms, 81 k-points): 8 s (bands at 9 k-points) and 14 s (bands at 66 k-points) on 4 vCPUs (AMD EPYC).", "r²SCAN+SOC single point with band energies (9 atoms, 4×4×4 k-mesh, bands at 9 k-points): 15 s on 4 vCPUs (AMD EPYC).", "Together these used 4.7 vCPU-minutes."]}}